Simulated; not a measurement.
{"fragment": "Co(Me-amd)2", "formula": "CoC8H18N4", "covered_by": "Co*, 32 in the cell, or 20.5 a nm²", "abbreviations": {"Me-amd": "N,N'-dimethylacetamidinate, C4H9N2"}, "face": "CoSi(100)", "about": "Part of a network of reactions for the thermal atomic layer deposition of CoSi on itself. The slab was cut from the crystal at rev-vdW-DF2's lattice (a = 4.419 Å), and is 7.5 Å thick, with its lowest 50% of atoms held and Co and Si outermost. In rev-vdW-DF2 it had the lowest surface energy, by only 1 to 3%, of 29 endings of 6 low-index faces that aren't polar, each in its smallest cell, at chemical potentials midway between those of the film's equilibria with its two neighbouring solids. In rev-vdW-DF2's tests of this slab with Cl, CO and an adatom, a finer k-mesh than the energies' moved an energy of adsorption by up to 0.008 eV (0.5%), a wider cell (where the site was the same) by 0.005 eV (0.3%), and more held layers by 0.01 eV (0.7%), where the percentages are of those energies' mean size. The clean slab has no moment in rev-vdW-DF2, but r²SCAN+rVV10 has a magnetic state that is 20 meV an atom lower, which isn't used.", "method": "Plane-wave PAW DFT in our DFT code. rev-vdW-DF2 made the structures and vibrations, from starts that learned potentials proposed, and r²SCAN+rVV10, optB88-vdW and RPBE are single points on those structures. optB88-vdW is close kin to rev-vdW-DF2, so their agreement shows little. RPBE has no dispersion, so it binds large fragments too weakly, to the slab and to each other. A star marks what is adsorbed. Energies are electronic, with no zero-point energy unless they say so. PET-MAD ran with D3 dispersion. The slab is Co64Si64, with its lowest 64 atoms held, in a cell of 1.56 nm² by 27.5 Å, with a dipole correction. Its k-mesh is 2×2 shifted for structures and 2×2 shifted for energies, which are extrapolated from a Gaussian smearing of 0.2 eV. Each energy had a search for lower electronic states. rev-vdW-DF2's also tested for a magnet, and the other methods have spin only where it found one. In a bond or a structure the slab's atoms are marked (s) and the layer's (l), and z is from the slab's highest atom under the layer alone. Atoms count as bonded within 1.22 times the sum of their covalent radii plus 0.1 Å, and hollows of different stacking aren't told apart. Wavenumbers are with the slab held still, so by the reduced mass the stretch of a bond to one of its atoms is too low, by up to about half where that atom is much the lighter. The layer is held still too, so the stretch of a heavy atom's bond to one of its light atoms can be several times too low. The layer serves as the surface. Its atoms stay near their places in the lowest arrangement found in which all touch the slab, and none of the slab's moves by over about 1.8 Å. Each energy is taken against that layer alone. Whatever the equation names is added to the whole layer. Whether such a layer would form, or last at a process's temperature, isn't tested here.", "the_layer_alone_in_rev-vdW-DF2": {"copies_by_their_bonds": {"Co to 1 Co and 1 Si": 16, "Co to 2 Co and 3 Si": 8, "Co to 3 Co and 2 Si": 8}, "contacts_of_bonding_length_between_copies": {"Co–Co": 96}}, "known_errors": ["Against 9 binding energies of H, O and small molecules on Ru, Rh and Ir, derived from measurements, the mean absolute error was 0.33 eV (29% of the mean size) in rev-vdW-DF2, 0.49 (43%) in r²SCAN+rVV10, 0.33 (29%) in optB88-vdW and 0.29 (25%) in RPBE. In rev-vdW-DF2, all of them were too strong. RPBE's error is mostly that of NH₃ and two alkanes, which it binds too weakly or not at all. In rev-vdW-DF2, 7 differences between them of over 0.2 eV (0.61 on average) were 25% off, and 100% had the right sign. So rev-vdW-DF2 missed our pass mark (0.2 eV and 25%, with differences under 50% off and 85% right in sign). Trends between faces are barely tested. No measured case had a halogen, a precursor or a large ligand, or was on Mo or a compound.", "In all 26 whole reactions that were checked against tabulated enthalpies (of metal halides, carbonyls and RuO₄), all four methods put the way from the gaseous precursor to the film too far uphill, by a mean 1.6 to 1.9 eV a molecule (47% to 57% of the mean size). Their spread doesn't show this error, and how it's shared among the steps is unknown.", "That check is of clean faces. Among spectators only two values were checked, water's binding among O on Ru and CO's barrier to burning among O on Rh (with 0.44 of a layer, against the measured 0.5), and the mean absolute error was 0.18 eV (20% of the mean size) in rev-vdW-DF2, 0.33 (37%) in r²SCAN+rVV10, 0.18 (21%) in optB88-vdW and 0.27 (30%) in RPBE. These are too few for a pass.", "A lower arrangement may exist. A fragment that is no step's reactant has seldom had such a start.", "Of 161 random states and tops on covered faces, a search twice as long from another seed found one lower by over 0.1 eV for 29 (18%), by 1.12 eV at most, and only a higher one for 25. It found one for 1 of the 2 that had none.", "In 14 random cases with no spin in the narrower cells, VASP's r²SCAN+rVV10 gave the saddles' heights over their two ends within 0.008 eV of this program's on average (1.0% of their mean size), and 0.04 eV at worst."], "search": "The learned potential PET-MAD relaxed 112 starts, and then 96 changes to the lowest. The starts brought the free molecule down onto the layer, and as that could bond its centre to the surface, 72 more were docked. Another learned potential relaxed the lowest again, with more starts. DFT relaxed 4 of the proposed structures.", "reaction": "Co(Me-amd)2(g) → Co(Me-amd)2*", "its_energy_eV": {"covered": {"rev-vdW-DF2": -5.41, "optB88-vdW": -5.45, "RPBE": -2.67, "range": "2.78 eV, 62% of their mean size (0.04 eV without RPBE)", "signs": "agree"}, "clean": {"rev-vdW-DF2": -4.86, "optB88-vdW": -4.9, "RPBE": -2.43}}, "rise_from_the_clean_face_eV": {"rev-vdW-DF2": -0.55, "optB88-vdW": -0.55, "RPBE": -0.24, "range": "0.31 eV, 69% of their mean size (0.00 eV without RPBE)", "signs": "agree"}, "in_rev-vdW-DF2": {"bonded": "Co to 5 Co; N to 1 Co (×4)", "bonded_on_the_clean_face": "Co to 3 Co and 2 Si; N to 1 Co (×2); N to 1 Si", "bonds_to_the_slab_Å": {"Co1–Co(l)": [2.32, 2.33, 2.37, 2.39, 2.6], "N6–Co(l)": [1.94], "N12–Co(l)": [1.98], "N21–Co(l)": [1.95], "N27–Co(l)": [2.0]}, "own_bonds_Å": {"C2–N6": 1.47, "N6–C7": 1.32, "C7–C8": 1.51, "Co1–N12": 2.04, "C7–N12": 1.38, "N12–C13": 1.48, "C17–N21": 1.47, "N21–C22": 1.32, "C22–C23": 1.5, "Co1–N27": 2.02, "C22–N27": 1.37, "N27–C28": 1.47}, "bader_charge_e": -0.49, "bader_charges_e": {"Co1": 0.43, "C2": 0.31, "N6": -1.12, "C7": 0.98, "C8": 0.01, "N12": -1.08, "C13": 0.29, "C17": 0.32, "N21": -1.11, "C22": 0.97, "C23": 0.02, "N27": -1.1, "C28": 0.32}, "work_function_eV": {"the_layer_alone": 5.01, "with_it": 3.48}, "moment_of_the_cell_μB": {"the_layer_alone": 54.99, "with_it": 55.01}, "wavenumbers_cm-1": "49 59 74 77 85 92 94 98 115 128 142 183 189 194 205 220 221 229 241 249 264 268 278 341 351 357 364 400 433 515 520 539 555 601 614 799 802 940 945 997 1001 1007 1013 1071 1071 1082 1086 1103 1109 1111 1132 1132 1136 1297 1313 1348 1354 1373 1376 1397 1398 1403 1409 1418 1420 1426 1430 1438 1438 1441 1445 1455 1458 1499 1508 2891 2893 2894 2899 2943 2948 2952 2953 2959 2961 2995 3001 3003 3006 3013 3021 3060 3080", "structure_Å": "Co1 0.00 0.00 3.20; C2 -4.28 -1.06 4.90; H3 -5.10 -0.97 4.18; H4 -4.27 -0.14 5.52; H5 -4.49 -1.92 5.55; N6 -3.03 -1.23 4.16; C7 -1.92 -1.47 4.83; C8 -1.93 -1.58 6.34; H9 -2.06 -2.64 6.64; H10 -2.76 -1.01 6.78; H11 -0.99 -1.23 6.77; N12 -0.73 -1.64 4.17; C13 0.38 -2.25 4.94; H14 0.07 -3.22 5.39; H15 1.21 -2.45 4.25; H16 0.75 -1.59 5.74; C17 3.54 1.68 4.80; H18 3.87 2.73 4.88; H19 3.54 1.21 5.80; H20 4.27 1.15 4.17; N21 2.23 1.58 4.15; C22 1.15 1.92 4.82; C23 1.20 2.53 6.20; H24 0.75 1.86 6.95; H25 2.22 2.77 6.51; H26 0.61 3.46 6.20; N27 -0.08 1.74 4.23; C28 -1.29 2.05 5.01; H29 -1.31 1.49 5.96; H30 -2.16 1.76 4.41; H31 -1.37 3.13 5.22; Co(l) -0.17 2.20 2.28; Co(l) -1.41 0.37 1.40; Co(l) -0.74 -2.03 2.22; Co(l) 0.84 -0.66 1.13; Co(l) 2.18 1.06 2.28; Co(l) -3.16 -1.01 2.24"}, "notes": ["Each method takes the free molecule at its own lowest spin, with 1 unpaired electron in rev-vdW-DF2, but 3 in r²SCAN+rVV10. On the surface they all began from rev-vdW-DF2's spin, so one that favours another may bind it too weakly, by up to several tenths of an eV."], "doubts": ["Some of these results are doubtful; see the notes after them."], "notes_on_the_results": {"doubts": ["Co(Me-amd)2* has a moment, but r²SCAN+rVV10 would make the whole slab a magnet. So that method ran without spin, and its energy includes rev-vdW-DF2's change with spin, of -6.15 eV.", "Co(Me-amd)2* has a moment in RPBE that differs from rev-vdW-DF2's by over 2 μB, so that energy may include the slab's own magnetism.", "Co(Me-amd)2* on the clean face has a moment, but r²SCAN+rVV10 would make the whole slab a magnet. So that method ran without spin, and its energy includes rev-vdW-DF2's change with spin, of -0.06 eV.", "The layer alone has a moment, but r²SCAN+rVV10 would make the whole slab a magnet. So that method ran without spin, and its energy includes rev-vdW-DF2's change with spin, of -6.51 eV."]}, "run_times": ["a search for a fragment's layers with the learned potential PET-MAD (165 atoms): 9,446 s on 16 vCPUs (AMD EPYC).", "anneals by molecular dynamics, and relaxations with a learned potential, and not DFT (160 atoms): 124 s on one shared H100.", "relaxations with a learned potential, and not DFT, 2 runs (160 to 191 atoms): 2 to 48 s each on one shared H100.", "rev-vdW-DF2 relaxation of a slab in our DFT code, 8 runs (160 to 191 atoms): 483 to 4,616 s each on 16 vCPUs (AMD EPYC, Intel Xeon).", "rev-vdW-DF2 single point on a slab in our DFT code, with a search for lower electronic states, 6 runs (160 to 191 atoms): 83 to 1,157 s each on 16 vCPUs (AMD EPYC, Intel Xeon).", "a search for a fragment's poses with the learned potential PET-MAD (191 atoms): 3,708 s on 16 vCPUs (AMD EPYC).", "r²SCAN+rVV10 single point on a slab in our DFT code, with a search for lower electronic states, 2 runs (160 to 191 atoms): 399 to 435 s each on 16 vCPUs (AMD EPYC, Intel Xeon).", "optB88-vdW single point on a slab in our DFT code, with a search for lower electronic states, 2 runs (160 to 191 atoms): 608 to 1,660 s each on 16 vCPUs (AMD EPYC).", "RPBE single point on a slab in our DFT code, with a search for lower electronic states, 2 runs (160 to 191 atoms): 1,016 to 1,293 s each on 16 vCPUs (AMD EPYC).", "rev-vdW-DF2 force constants of an adsorbate by finite differences in our DFT code, 6 runs (191 atoms): 1,939 to 4,552 s each on 16 vCPUs (AMD EPYC, Intel Xeon)."]}